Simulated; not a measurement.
{"title": "Cd dissolved in NbB₂", "series": ["Cd in conducting borides, oxides and phosphides, between the sites", "Cd in conducting borides, oxides and phosphides, on a metal's site", "Cd in conducting borides, oxides and phosphides, on a non-metal's site", "Guests in NbB₂, between the sites", "Guests in NbB₂, on the B site", "Guests in NbB₂, on the Nb site"], "method": "Plane-wave PAW DFT in our DFT code, in a neutral periodic cell of the ideal crystal, of fixed size, at 0 K, with no zero-point energy or spin–orbit coupling. The learned potential PET-OMat-S 1.0 proposed starting structures, and gives none of the values. r²SCAN relaxed them with quicker settings: a 2×2×2 k-mesh, a smearing of 0.2 eV, coarser grids, larger cores for a host's late metals, and plane waves that fade out around 390 eV. r²SCAN's energies are single points at those structures, on a 6×6×5 mesh (interpolated from a coarser one) with that cutoff at 390 eV and a search for lower electronic and magnetic states, and are extrapolated from a smearing of 0.1 eV to none. PBEsol, RPBE and optB86b-vdW gave single points on the coarse mesh, with spin only where r²SCAN has moments and with those structures stretched to each one's own lattice, and take r²SCAN's correction for the mesh.", "definitions": "A solution energy is that of putting one guest atom in the crystal, and is positive where that costs energy. The guest comes from hexagonal close-packed Cd. A removed host atom joins its own pure element (body-centred cubic Nb; α-rhombohedral B), so energies for different sites aren't for one equilibrium. A relaxation volume is by how much the defect would swell the crystal at a fixed shape (which the bulk modulus also assumes), from the cell's pressure. The strain energy is roughly what that swelling would take off the solution energy, and hasn't been taken off.", "known_errors": "These solution energies haven't been checked against measurements. In tests, a final mesh 1.6 times as dense moved 9 solution energies by 0.03 eV on average (0.9% of their size, and 0.06 eV at most). Cells of twice the size moved 15 solution energies by 0.05 eV on average (1.4% of their size, and 0.19 eV at most). VASP in our DFT code's place moved 9 solution energies by 0.01 eV on average (0.3% of their size, and 0.03 eV at most).", "host": {"name": "NbB₂", "structure": "AlB₂ type", "space_group": "P6/mmm (191)", "r²SCAN lattice constants, Å": [3.102, 3.102, 3.324], "r²SCAN bulk modulus, GPa": 297, "supercell": "192 sites, at least 12.41 Å from their images", "formation energy, eV per atom": {"r²SCAN": -0.75, "PBEsol": -0.79, "RPBE": -0.71, "optB86b-vdW": -0.74}, "r²SCAN mean Bader charges, e": {"Nb": 1.42, "B": -0.71}}, "sites": {"on the Nb site": {"solution energy, eV": {"against pure Nb": {"r²SCAN": 4.7, "PBEsol": 4.82, "RPBE": 4.72, "optB86b-vdW": 4.64}}, "agreement": "r²SCAN, PBEsol, RPBE and optB86b-vdW put it from 4.64 to 4.82 eV, a spread of 4% of r²SCAN's value.", "in r²SCAN": {"guest's nearest atoms' distances, Å": {"B": [2.48, 2.49, 2.49, 2.49, 2.49, 2.49, 2.49, 2.49, 2.49, 2.49, 2.49, 2.49], "Nb": [3.1, 3.11, 3.11, 3.11, 3.11, 3.11]}, "guest's Bader charge, e": 0.86, "guest's Bader volume, Å³": 11.7, "guest's moment, μB": 0.0, "relaxation volume, Å³": 4.1, "those distances in the perfect crystal, Å": {"B": [2.44, 2.44, 2.44, 2.44, 2.44, 2.44, 2.44, 2.44, 2.44, 2.44, 2.44, 2.44], "Nb": [3.1, 3.1, 3.1, 3.1, 3.1, 3.1]}, "guest's distance from the site, Å": 0.0, "largest move of a host atom, Å": 0.07, "strain energy of the fixed cell, eV": 0.01, "atoms around the guest (x y z from it, Å)": "B 0.00 -1.80 1.71; B 0.00 -1.80 -1.71; B 0.00 1.80 -1.71; B 0.00 1.80 1.71; B -1.56 -0.90 -1.71; B -1.56 -0.90 1.71; B -1.56 0.90 -1.71; B -1.56 0.90 1.71; B 1.56 -0.90 1.71; B 1.56 -0.90 -1.71; B 1.56 0.90 1.71; B 1.56 0.90 -1.71; Nb -3.10 0.00 0.00; Nb -1.56 -2.69 0.00; Nb 3.11 0.00 0.00; Nb -1.56 2.69 0.00; Nb 1.56 -2.69 0.00; Nb 1.56 2.69 0.00; Nb 0.00 0.00 3.39; Nb 0.00 0.00 -3.39"}}, "on the B site": {"solution energy, eV": {"against pure B": {"r²SCAN": 6.48, "PBEsol": 6.43, "RPBE": 6.55, "optB86b-vdW": 6.37}}, "agreement": "r²SCAN, PBEsol, RPBE and optB86b-vdW put it from 6.37 to 6.55 eV, a spread of 3% of r²SCAN's value.", "in r²SCAN": {"guest's nearest atoms' distances, Å": {"B": [2.07, 2.07, 2.07], "Nb": [2.63, 2.63, 2.63, 2.63, 2.63, 2.63]}, "guest's Bader charge, e": -0.57, "guest's Bader volume, Å³": 14.4, "guest's moment, μB": 0.0, "relaxation volume, Å³": 17.3, "those distances in the perfect crystal, Å": {"B": [1.79, 1.79, 1.79]}, "guest's distance from the site, Å": 0.0, "largest move of a host atom, Å": 0.28, "strain energy of the fixed cell, eV": 0.16, "atoms around the guest (x y z from it, Å)": "B 1.79 1.04 0.00; B -1.79 1.04 0.00; B 0.00 -2.07 0.00; Nb -1.66 -0.96 1.80; Nb 1.66 -0.96 1.80; Nb 1.66 -0.96 -1.80; Nb -1.66 -0.96 -1.80; Nb 0.00 1.92 1.80; Nb 0.00 1.92 -1.80; B 1.57 2.72 0.00; B -1.57 2.72 0.00; B 1.57 -2.72 0.00; B -1.57 -2.72 0.00; B 3.15 0.00 0.00; B -3.15 0.00 0.00; B 0.00 0.00 3.31; B 0.00 0.00 -3.31"}}, "added, as an interstitial": {"solution energy, eV": {"r²SCAN": 11.11, "PBEsol": 11.12, "RPBE": 11.0, "optB86b-vdW": 10.87}, "agreement": "r²SCAN, PBEsol, RPBE and optB86b-vdW put it from 10.87 to 11.12 eV, a spread of 2% of r²SCAN's value.", "in r²SCAN": {"form": "The guest is on a site of B, 0.01 Å from its centre. Empty or shared site: B (1.8 Å from the guest). An atom of B (2.1 Å from the guest) lies off the sites, 1.56 Å from an atom of B. An atom of B (2.1 Å from the guest) lies off the sites, 1.56 Å from an atom of B.", "guest's nearest atoms' distances, Å": {"B": [2.07, 2.07, 2.15, 2.15], "Nb": [2.63, 2.63, 2.69, 2.69, 2.69, 2.69]}, "guest's moment, μB": 0.0, "relaxation volume, Å³": 27.4, "atoms around the guest (x y z from it, Å)": "B 1.80 1.03 0.00; B -1.80 1.03 0.00; B 0.00 -2.00 0.78; B 0.00 -2.00 -0.78; Nb 0.00 1.91 1.81; Nb 0.00 1.91 -1.81; Nb 1.66 -0.94 1.89; Nb -1.66 -0.94 1.89; Nb 1.66 -0.94 -1.90; Nb -1.66 -0.94 -1.89; B 1.44 -2.68 0.00; B -1.44 -2.68 0.00; B 3.13 -0.01 0.00; B -3.13 -0.01 0.00; B 1.58 2.71 0.00; B -1.58 2.71 0.00; B 0.00 -0.01 3.35; B 0.00 -0.01 -3.35", "strain energy of the fixed cell, eV": 0.39}}}, "notes_on_the_results": {"doubts": ["In r²SCAN this ideal crystal would gain by forming vacancies at any chemical potentials, so a real one probably differs from it, and nothing is given for an equilibrium."]}, "run_times": ["r²SCAN relaxation of the perfect supercell, in our DFT code (192 atoms): 84 s on 16 vCPUs (AMD EPYC).", "r²SCAN single points at the full cutoff, on the fine mesh with a search for lower electronic states, and on the coarse mesh, in our DFT code (192 atoms): 821 s on 16 vCPUs (AMD EPYC).", "single points in PBEsol, RPBE, optB86b-vdW, in our DFT code (192 atoms): 158 s on 8 vCPUs (AMD EPYC).", "relaxations of a reference crystal or molecule in each functional, in our DFT code, 8 runs (1 to 36 atoms): 5 to 49 s each on 8 vCPUs (AMD EPYC, AMD EPYC 9755, Intel Xeon 6975P-C).", "a search for single sites' forms with the learned potential PET-OMat-S 1.0, which only proposes structures, 2 runs (192 atoms): 99 to 104 s each on 4 vCPUs (AMD EPYC).", "r²SCAN relaxations of one site, in our DFT code, 2 runs (192 atoms): 136 to 152 s each on 8 vCPUs (AMD EPYC 9755).", "r²SCAN single points at the full cutoff, on the fine mesh with a search for lower electronic states, and on the coarse mesh, in our DFT code, 8 runs (192 to 193 atoms): 31 to 34 s each on one H100.", "single points in PBEsol, RPBE, optB86b-vdW, in our DFT code, 3 runs (192 to 193 atoms): 10 to 32 s each on one H100.", "a search for forms and paths with the learned potential PET-OMat-S 1.0, which only proposes structures, 2 runs (193 atoms): 5,366 to 8,719 s each on 8 vCPUs (AMD EPYC, Intel Xeon).", "a stretch of the search for the lowest path, which is many r²SCAN relaxations and elastic bands, in our DFT code (193 atoms): 1,471 s on one H100."]}